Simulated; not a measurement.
{"step": "NH2N* → NHN* + H*", "face": "Ir(111)", "about": "Part of a network of reactions for the thermal atomic layer deposition of Ir on itself. The slab was cut from the crystal at rev-vdW-DF2's lattice (a = 3.859 Å), and is 11.1 Å thick, with its lowest 67% of atoms held. In rev-vdW-DF2's tests of this slab with Cl, CO and an adatom, a finer k-mesh than the energies' moved an energy of adsorption by up to 0.02 eV (1.0%), a wider cell (where the site was the same) by 0.05 eV (2.3%), and more held layers by 0.06 eV (2.9%), where the percentages are of those energies' mean size.", "method": "Plane-wave PAW DFT in our DFT code. rev-vdW-DF2 made the structures and vibrations, from starts that learned potentials proposed, and r²SCAN+rVV10, optB88-vdW and RPBE are single points on those structures. optB88-vdW is close kin to rev-vdW-DF2, so their agreement shows little, and RPBE has no dispersion, so it binds large fragments too weakly. A star marks what is adsorbed. Each fragment is alone in its cell on a clean face, where a film that grows is crowded and rough. Energies are electronic, with no zero-point energy unless they say so. The slab is Ir96, with its lowest 64 atoms held, in a cell of 1.03 nm² by 27.5 Å, with a dipole correction. Its k-mesh is 2×2 shifted for structures and 3×3 shifted for energies, which are extrapolated from a Gaussian smearing of 0.2 eV. Each energy had a search for lower electronic states. rev-vdW-DF2's also tested for a magnet, and the other methods have spin only where it found one. Wavenumbers are with the slab held still, so by the reduced mass the stretch of a bond to one of its atoms is too low, by up to about half where that atom is much the lighter. Reactants and products are each at their lowest found, and apart, from runs that aren't among those timed here. Atoms count as bonded within 1.22 times the sum of their covalent radii plus 0.1 Å, and hollows of different stacking aren't told apart.", "search": "The learned potential PET-MAD began 18 scans and 40 guesses with the bonds half made, and refined the lowest, which it also tried at 24 other places. Another learned potential climbed from 32 copies of the lowest tops. DFT tried 3 of the lowest paths, and a lower one may exist. Moves between sites and conformers are taken to be faster than the step. One calculator jumped between all these structures, which is the likely cause of any warning on its trajectory's energy.", "known_errors": ["Against 15 barriers of small molecules on Ru, Rh, Ir and NiAl, derived from measurements (three are those of functionals that match molecular beams, one of them RPBE), the mean absolute error was 0.41 eV (46% of the mean size) in rev-vdW-DF2, 0.50 (55%) in r²SCAN+rVV10, 0.35 (39%) in optB88-vdW and 0.16 (18%) in RPBE. On average rev-vdW-DF2 put the 7 from the gas 0.56 eV (77%) too low, the 5 splittings on the surface 0.29 eV (31%) too low and the 3 recombinations 0.28 eV (22%) too high. In rev-vdW-DF2, 29 differences between them of over 0.2 eV (0.87 on average) were 58% off, and 86% had the right sign. So rev-vdW-DF2 missed our pass mark (0.2 eV and 25%, with differences under 50% off and 85% right in sign). RPBE met it. Trends between faces are barely tested. No measured case had a halogen, a precursor or a large ligand, or was on Mo or a silicide.", "A random 162 steps were searched again on PET-MAD alone, about three times as hard and from another seed. In rev-vdW-DF2 its top was over 0.1 eV lower (about 14% of a typical barrier) in 24, and that much higher in 11. Only 10 of the lower ones were converged saddles that lead to the products, and those were at most 0.5 eV lower.", "As a test of the program alone, VASP made r²SCAN+rVV10 single points on the same structures for 1099 steps of smaller fragments without spin. Its barriers differed from our DFT code's by a mean 0.004 eV (0.6% of their mean size), and by at most 0.03."], "outcome": "The top is a saddle that was converged on DFT's forces, with a negative curvature along its mode. DFT relaxations from its two sides gave the structures before and after it. Those could stop at 0.05 eV/Å, so either may be a shelf and no true minimum.", "top_above_the_reactants_eV": {"rev-vdW-DF2": 1.04, "r²SCAN+rVV10": 1.11, "optB88-vdW": 1.02, "RPBE": 0.95, "range": "0.16 eV, 16% of their mean size (0.09 eV without RPBE)"}, "reaction_energy_eV": {"rev-vdW-DF2": -0.02, "r²SCAN+rVV10": -0.1, "optB88-vdW": -0.04, "RPBE": -0.01, "range": "0.09 eV, of values near zero (0.08 eV without RPBE)", "signs": "too near zero to tell"}, "rates": {"about": "By transition-state theory, at kT/h over the highest in free energy of the top and the two sides, with no tunnelling, diffusion or count of equivalent paths. Where two fragments meet, a constant is per site, and is to be multiplied by both coverages. The adsorbate's atoms vibrate harmonically on a rigid slab, with imaginary modes and those under 50 cm⁻¹ raised to that, which understates the entropy of what is loosely bound.", "°C": [200, 300, 400], "forward": {"rev-vdW-DF2_zero_point_change_to_the_top_eV": -0.22, "rev-vdW-DF2_prefactor_over_the_top_at_300_°C_per_s": "1.1e+13", "log10_rate_constant_per_s": {"rev-vdW-DF2": [4.2, 5.8, 6.9], "r²SCAN+rVV10": [3.4, 5.2, 6.4], "optB88-vdW": [4.4, 6.0, 7.1], "RPBE": [5.1, 6.6, 7.6], "range": [1.7, 1.4, 1.2], "range_without_RPBE": [1.0, 0.8, 0.7]}}, "backward": {"rev-vdW-DF2_zero_point_change_to_the_top_eV": -0.09, "rev-vdW-DF2_prefactor_over_the_top_at_300_°C_per_s": "1.6e+13", "log10_rate_constant_per_s": {"rev-vdW-DF2": [2.8, 4.7, 6.0], "r²SCAN+rVV10": [1.2, 3.4, 4.9], "optB88-vdW": [2.8, 4.7, 6.0], "RPBE": [3.9, 5.6, 6.8], "range": [2.7, 2.2, 1.9], "range_without_RPBE": [1.6, 1.3, 1.1]}}}, "in_rev-vdW-DF2": {"apart": {"NH2N*": "N to 3 Ir", "H*": "H to 1 Ir", "NHN*": "N to 1 Ir (×2)"}, "along_the_path": {"before": {"eV_against_the_top_on_the_structures_mesh": -0.4, "parting_N2–H3_Å": 1.05, "bonded": "N to 1 Ir"}, "top": {"eV_against_the_top_on_the_structures_mesh": 0.0, "parting_N2–H3_Å": 1.48, "bonded": "N to 1 Ir; H to 1 Ir"}, "after": {"eV_against_the_top_on_the_structures_mesh": -0.49, "parting_N2–H3_Å": 3.31, "bonded": "N to 1 Ir; H to 1 Ir"}}, "at_the_top": {"bonds_to_the_slab_Å": {"N1–Ir(s)": [1.9], "H3–Ir(s)": [1.75]}, "own_bonds_Å": {"N1–N2": 1.22, "N2–H4": 1.04}, "bader_charge_e": -0.09, "bader_charges_e": {"N1": -0.25, "N2": -0.38, "H3": 0.14, "H4": 0.41}, "work_function_eV": {"clean": 5.75, "with_it": 4.91}, "d_band_centre_of_the_bonded_atoms_when_clean_eV": -2.13, "largest_move_of_a_slab_atom_Å": 0.2, "wavenumbers_cm-1": "866i 93 196 243 442 473 591 611 1125 1138 1540 3213", "structure_Å": "N1 0.00 0.00 2.08; N2 -1.05 0.03 2.71; H3 -2.20 0.01 1.77; H4 -1.01 -0.04 3.74; Ir(s) 0.22 0.02 0.20; Ir(s) -2.53 0.01 0.06"}}, "run_times": ["a search for a fragment's poses with the learned potential PET-MAD (100 atoms): 220 s on 16 vCPUs (AMD EPYC).", "a search for a step's saddles with the learned potential PET-MAD (100 atoms): 1,117 s on 16 vCPUs (AMD EPYC).", "rev-vdW-DF2 search for a saddle and its ends in our DFT code, with the learned potential PET-MAD choosing the steps, 2 runs (100 atoms): 801 to 869 s each on 16 vCPUs (AMD EPYC).", "rev-vdW-DF2 relaxation of a slab in our DFT code (96 atoms): 58 s on 16 vCPUs (AMD EPYC).", "rev-vdW-DF2 single point on a slab in our DFT code, with a search for lower electronic states, 3 runs (96 to 100 atoms): 30 to 784 s each on 16 vCPUs (AMD EPYC).", "r²SCAN+rVV10 single point on a slab in our DFT code, with a search for lower electronic states, 2 runs (96 to 100 atoms): 206 to 318 s each on 16 vCPUs (AMD EPYC).", "optB88-vdW single point on a slab in our DFT code, with a search for lower electronic states, 2 runs (96 to 100 atoms): 52 to 103 s each on 16 vCPUs (AMD EPYC).", "RPBE single point on a slab in our DFT code, with a search for lower electronic states, 2 runs (96 to 100 atoms): 39 to 81 s each on 16 vCPUs (AMD EPYC).", "searches for saddles and their ends with a learned potential, and not DFT (100 atoms): 14 s on one shared H100.", "rev-vdW-DF2 force constants of an adsorbate by finite differences in our DFT code (100 atoms): 773 s on 16 vCPUs (AMD EPYC)."]}